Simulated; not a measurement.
{"formula": "YPdIn", "space_group": "P-62m", "property": "surface energy and work function", "of": {"face": "(1 0 -1 0)", "terminations": ["In, with Pd at 0.49 Å beneath it as cut", "YPdIn, with In at 1.73 Å beneath it as cut"]}, "method": {"name": "r²SCAN on a slab", "program": "dft", "known_error": "In our r²SCAN tests, work functions were 0.2 eV too low on average and up to 0.7 (37 faces of 16 crystals), and five elements' mean surface energies within 21% of measurement; compounds' are untested."}, "notes": ["The surface stress is rough: in our test on one face of a metal, it went from 0.8 to 1.9 N/m with the mesh and the thickness.", "The slab's two sides differ, so its energy and stress are their means, and any pair of numbers is in the order of the terminations.", "The slab is bare and stoichiometric. A learned potential (PET-OMat) chose its cut and starting positions, from which r²SCAN relaxed it, with its middle held. A reconstruction may have been missed, and no other thickness was tried."], "caution": "The crystal's structure or ground state is in some doubt; see the notes after the results.", "values": {"mean_surface_energy_J_per_m2": 1.32, "work_function_eV": [4.23, 3.79], "mean_tensile_surface_stress_averaged_over_directions_N_per_m": 1.1, "outer_atoms_move_out_from_slab_middle_A": [{"In": 0.05}, {"In": 0.18, "Pd": -0.14, "Y": -0.2}]}, "structure": {"cell": {"a": 7.7, "c": 3.814}, "sites": [["Y", "3f", 0.4078, 0, 0], ["Pd", "1a", 0, 0, 0], ["Pd", "2d", "1/3", "2/3", 0.5], ["In", "3g", 0.7408, 0, 0.5]], "relaxed_in": "r²SCAN", "starting_structure": "a calculated one from the Materials Project", "slab": {"atoms": 18, "thickness_A": 13.3, "surface_cell": {"a": 3.81, "b": 7.7, "gamma": 90.0}}}, "ground_state": {"method": "r²SCAN", "program": "dft", "energy_above_hull_meV_per_atom": 0, "magnetic_order": "none"}, "notes_on_the_results": {"notes": ["The cut breaks 13.6 Y–In (3.35 Å), 10.2 Pd–In (2.76 to 2.89 Å) and 10.2 Y–Pd (3.01 to 3.14 Å) bonds per nm², for the two new faces together.", "Another cut of this face gives 1.32 J/m².", "The remaining notes are on the crystal's structure and ground state.", "Learned potentials relaxed some other structures of this formula and put them higher, and DFT didn't calculate them, so one may still be lower."]}, "run_times": {"this_property": ["The learned potential PET-OMat, first guess at the structure, which DFT may not use (9 atoms): 9 s on 4 vCPUs (Intel Xeon).", "The learned potential PET-OMat, screening and relaxations of candidate slabs, 3 runs (at most 112 atoms): from 37 s (1 face) to 2.2 min (10 faces) on 16 vCPUs, summing to 3.9 min.", "r²SCAN relaxation in a fixed cell, 5 runs (cell with vacuum): from 36 s (18 atoms, 50 k-points, 5 steps) to 2.0 min (36 atoms, 30 k-points, 6 steps) on 16 vCPUs (AMD EPYC), summing to 5.4 min.", "r²SCAN single point, 6 runs: from 46 s (18 atoms, 120 k-points, cell with vacuum) to 1.8 min (36 atoms, 60 k-points, cell with vacuum) on 16 vCPUs (AMD EPYC), summing to 6.8 min.", "r²SCAN single point, 3 runs (9 atoms): from 1.7 min (1,200 k-points) to 2.0 min (1,176 k-points) on 4 vCPUs (AMD EPYC), summing to 5.7 min.", "Together these used 4.7 vCPU-hours.", "These runs were for 5 cuts of its faces together."]}}